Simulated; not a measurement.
{"material": "amorphous Zr₅₀Ti₃₉La₁₁ oxide", "nominal_atomic_percent": {"La": 3.74, "O": 66.04, "Ti": 13.24, "Zr": 16.98}, "how_its_cells_were_made": "The learned potential PET-MAD-S 1.6 cooled 6 melts of about 100 atoms (starting temperature 3400 to 3900 K) at 75 to 250 K/ps, with its pressure corrected to DFT's, to 45% of their starting temperature, and then to 300 K in a few ps. VASP, in r²SCAN+rVV10 without spin, then relaxed each glass's atoms and volume at 0 K. Springs kept the hot anions from pairing. So fast a quench leaves more disorder than a real glass has, and the composition may really crystallise or unmix.", "cell": "Number 2 of 6. One cell's values scatter about the glass's.", "atoms_in_the_cell": {"La": 4, "O": 66, "Ti": 13, "Zr": 17}, "structure": {"method": "A learned potential's quench, last relaxed in r²SCAN+rVV10 by our DFT code.", "cubic_cell_side_angstrom": 10.778, "positions_angstrom": {"La": [[1.62, 8.8, 9.38], [6.63, 9.28, 1.55], [6.94, 1.4, 6.76], [0.91, 8.32, 5.29]], "O": [[7.97, 10.05, 4.69], [7.14, 2.19, 4.53], [3.12, 10.28, 1.44], [0.62, 10.02, 0.74], [10.59, 0.1, 9.1], [2.43, 0.92, 6.41], [5.57, 0.33, 0.23], [0.26, 4.4, 10.29], [9.18, 1.41, 0.13], [4.64, 10.74, 7.74], [1.13, 6.45, 9.01], [8.78, 6.64, 8.87], [6.35, 7.95, 10.47], [3.35, 2.08, 0.38], [5.22, 10.22, 3.11], [5.09, 0.83, 5.27], [8.58, 5.87, 0.75], [3.22, 7.16, 0.49], [5.67, 5.54, 1.29], [1.01, 2.84, 5.31], [10.11, 3.87, 2.18], [3.7, 4.7, 10.24], [10.7, 0.07, 5.8], [2.0, 6.14, 4.28], [3.92, 8.15, 8.9], [4.89, 2.36, 2.67], [7.11, 7.68, 3.8], [9.07, 9.6, 1.76], [4.16, 5.7, 8.13], [0.56, 7.08, 1.09], [6.49, 3.92, 7.18], [2.12, 4.52, 1.57], [0.03, 10.09, 3.45], [9.1, 1.5, 7.68], [9.38, 4.33, 7.66], [3.01, 8.73, 6.39], [5.67, 3.24, 10.78], [0.16, 8.89, 7.48], [1.41, 1.79, 2.34], [7.84, 10.23, 10.14], [2.66, 10.44, 4.3], [6.15, 1.84, 8.91], [10.01, 7.61, 3.4], [8.15, 9.55, 7.25], [0.93, 3.21, 7.97], [3.99, 4.97, 3.16], [9.4, 4.27, 4.78], [3.55, 2.79, 8.3], [6.43, 7.47, 7.78], [5.51, 8.98, 5.79], [10.46, 6.36, 5.76], [9.73, 8.47, 10.14], [4.32, 7.7, 2.81], [1.8, 8.39, 2.86], [4.74, 6.17, 5.35], [7.43, 0.74, 2.33], [2.12, 4.91, 6.68], [6.46, 5.4, 9.47], [2.53, 0.1, 9.74], [0.75, 2.04, 10.65], [9.75, 1.58, 3.69], [3.67, 3.31, 5.43], [7.5, 3.24, 1.56], [8.2, 3.49, 9.89], [7.91, 6.78, 5.98], [7.37, 5.06, 3.51]], "Ti": [[9.0, 10.73, 3.34], [3.87, 10.5, 6.13], [9.7, 10.39, 10.64], [1.96, 0.82, 0.69], [0.05, 8.66, 2.07], [3.49, 9.49, 2.93], [2.48, 2.7, 6.66], [7.3, 4.69, 0.36], [5.83, 1.19, 3.56], [0.72, 3.36, 1.28], [7.21, 8.59, 5.61], [3.3, 5.08, 5.03], [9.94, 10.42, 7.36]], "Zr": [[2.11, 4.76, 8.88], [1.02, 1.04, 4.33], [2.45, 6.53, 2.22], [4.73, 6.7, 10.09], [9.98, 2.58, 9.2], [7.15, 1.67, 0.12], [8.46, 3.18, 3.32], [7.69, 5.49, 7.62], [0.02, 4.46, 6.25], [5.27, 3.82, 8.79], [5.69, 6.2, 3.33], [8.9, 6.25, 4.3], [10.18, 6.3, 10.34], [4.16, 3.73, 1.36], [7.79, 8.44, 9.09], [4.51, 7.51, 7.07], [4.32, 0.92, 9.58]]}}, "density": {"method": "The volume that VASP's r²SCAN+rVV10 gave after the learned potential's quench.", "known_error": "It was 4% from the measured density (root mean square) in 45 oxide glasses and dense films.", "g_per_cm3": 5.02}, "thermal_conductivity": {"method": "Calculated by the harmonic theory of Allen and Feldman, in r²SCAN+rVV10 without spin, by our plane-wave PAW DFT code. That relaxed the cell's atoms again at its volume, to 0.003 eV/Å, and found its force constants by perturbation theory, at 500 eV and Γ. They were interpolated to 4×4×4 wavevectors, with the long-ranged forces of the Born charges. A mode's diffusivity sums its couplings to the others by the heat flux, and we gave that sum's delta function a Gaussian's standard deviation of 1.1 meV, which is four spacings of the lower half of the modes. The modes have Bose–Einstein statistics, and the structure is frozen at every temperature. Anharmonicity, the long free paths of sound waves, any electrons' heat and a film's interfaces are left out.", "known_error": "It usually reads low, and it failed its check on films. For about 55 bulk oxide glasses at room temperature, it gave a median 0.8 of the measured value, and 0.65 to 1.1 for eight in ten. About a quarter of those were measured as diffusivities, which we multiplied by our own heat capacities. For 19 oxide and nitride films the median was 0.8 too, but that range was 0.5 to 1.6, and it predicted the changes between one laboratory's films no better than assuming none. In–Zn and In–Ga–Zn oxides read 0.45 to 0.75, and no oxide of Hf or Zr could be checked. Other temperatures are nearly unchecked, and the cold values can be much lower still, as Si₃N₄'s was at 100 K.", "at_300_k_w_per_m_k": 1.0, "along_x_y_and_z_at_300_k_w_per_m_k": [1.04, 0.983, 0.975], "by_temperature_w_per_m_k": {"100 K": 0.467, "150 K": 0.674, "200 K": 0.822, "250 K": 0.926, "300 K": 1.0, "400 K": 1.09, "500 K": 1.14, "600 K": 1.17}}, "dielectric_response": {"method": "Perturbation theory in r²SCAN+rVV10 by our DFT code, on a shifted 2×2×2 mesh, with the ions' part from the harmonic modes at Γ. One soft mode can dominate that part in a cell.", "known_error": "These weren't themselves checked against measurements. In 356 oxide cells both constants were a median 2% above those of a method in VASP, whose static constant erred by about 25% against measured oxides. That one was 1.6 to 1.8 times too high for five of nine films with much La or Zr, and only 0.4 to 0.6 of the four highest measured constants, those of Nb₂O₅, SrTa₂O₆, LaLuO₃ and a bismuth borate.", "electronic_dielectric_constant": 4.89, "static_dielectric_constant": 27.8, "mean_born_charges_e": {"La": 4.43, "O": -2.63, "Ti": 5.01, "Zr": 5.32}}, "notes_on_the_results": {"remarks": ["1 of the 6 melts showed Bragg peaks at first, and ended amorphous only when cooled again, faster."]}, "run_times": ["r²SCAN+rVV10 relaxation, perturbation theory with a field and Allen–Feldman sums in our DFT code (100 atoms): 588 s on 16 vCPUs (AMD EPYC)."]}